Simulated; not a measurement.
{"formula": "Ca2PdO3", "space_group": "Immm", "property": "orbital make-up of the electronic states", "method": {"name": "r²SCAN, with Löwdin's projections of the states", "program": "our DFT code", "known_error": "In our tests on 61 crystals, our DFT code and VASP agreed within 0.05 eV on a centre and 1 point on a share nine times in ten, but another choice of orbitals often changes a share by 10 to 60% of itself, and typically moves a centre by 0.1 eV, or by 0.3 for an early metal's d and 0.7 for a metal's p."}, "notes": ["Our DFT code projects the states on free atoms' orbitals, made orthogonal by Löwdin's method, and our own script averages over energy, so counts and shares are approximate.", "A shell's centre is the mean energy of the middle 80% of its filled states, over all its element's atoms, and its marks are the means around their 10% and 90% points. Its count includes its share of the bonds, so a formally empty shell has one too.", "What a shell has below the lowest energy that is counted, as in the 2s bands of N, O and F, is left out, so its count can be short.", "Energies are from the valence-band top, and states are counted down to −12 eV. A shell may have gaps between its marks, so its centre is a mean and needn't be a level. Weight in a distant band can pull a mark far out, and the centre too.", "The shares of the highest filled and the lowest empty state are means over any states that are degenerate with them. Those within 0.3 eV can differ, since a flatter band nearby can outweigh that state.", "The rest of the states lies in shells that aren't named, such as most elements' outer s, or in no orbital, as between the atoms. Most metals' empty p shells aren't projected on, so their neighbours' counts and shares take in part of that weight.", "The empty d shell of Ca is projected on for the shares, and not for the counts.", "The d shell of Ca is wide enough to take in part of the neighbours' states, so its weight in the filled states can be too high."], "caution": "The crystal's structure or ground state is in some doubt; see the notes after the results.", "values": {"filled_shells": {"Pd 4d": {"electrons_per_atom": 8.5, "centre_eV": -2.88, "lower_mark_eV": -5.7, "upper_mark_eV": -0.6}, "O 2p": {"electrons_per_atom": 5.2, "centre_eV": -3.21, "lower_mark_eV": -5.5, "upper_mark_eV": -1.0}}, "shares_within_0.3_eV_of_the_valence_band_top_percent": {"Pd 4d": 55, "O 2p": 41, "Ca 3d": 2, "the rest": 2}, "shares_within_0.3_eV_of_the_conduction_band_bottom_percent": {"Pd 4d": 58, "O 2p": 21, "Ca 3d": 3, "the rest": 17}, "shares_of_the_highest_filled_state_percent": {"Pd 4d": 54, "O 2p": 43, "Ca 3d": 2, "the rest": 1}, "shares_of_the_lowest_empty_state_percent": {"Pd 4d": 62, "O 2p": 18, "Ca 3d": 4, "the rest": 16}}, "structure": {"cell": {"a": 3.282, "b": 3.92, "c": 12.24}, "sites": [["Ca", "4i", 0, 0, 0.3507], ["Pd", "2a", 0, 0, 0], ["O", "2d", 0.5, 0, 0.5], ["O", "4i", 0, 0, 0.1656]], "relaxed_in": "r²SCAN", "starting_structure": "a calculated one from the Alexandria database"}, "ground_state": {"method": "r²SCAN", "program": "our DFT code", "energy_above_hull_meV_per_atom": 59, "magnetic_order": "none"}, "notes_on_the_results": {"notes": ["The remaining notes are on the crystal's structure and ground state.", "In our tests on compounds of Rh, Ir, Pd, Pt or Au with oxygen or a halogen, so narrow a gap in r²SCAN was typically 45 to 65% narrower than HSE06's, which may itself be too wide."]}, "run_times": {"this_property": ["Our DFT code, r²SCAN single point with density of states, 2 runs (6 atoms, 9×9×9 k-mesh, 18×18×18 k-mesh for the density of states): 11 to 13 s each on 16 vCPUs (AMD EPYC).", "Of these, the runs added for the analysis of the shells (methods run: r²SCAN) used 2.9 vCPU-minutes.", "Of these, the runs added for the analysis of the band edges (methods run: r²SCAN) used 3.5 vCPU-minutes.", "A calculation may also rest on runs that weren't added for it."]}}